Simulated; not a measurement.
{"formula": "Na2Pd3Si", "space_group": "R-3m", "property": "electric field gradients and quadrupole couplings", "method": {"name": "r²SCAN", "program": "our DFT code", "known_error": "In our tests on 74 crystals, 83 quadrupole couplings of various elements lay typically 10% from the measured ones, and within 25% four times in five, though small ones can be far off."}, "notes": ["The gradients are for atoms at rest. Vzz is the tensor's principal value of largest size. A coupling is the size of eQVzz/h, for the isotope's tabulated quadrupole moment Q (Stone, IAEA, INDC(NDS)-0833, 2021).", "The gradient at Pd is what is left of large parts that cancel. In our repeats of gradients over 0.3 × 10²¹ V/m² that passed our other checks, our DFT code's and VASP's sizes differed by over a quarter at 3 of 36 sites of Pd and 12 of 55 of Pt."], "caution": "Some of these results are doubtful; see the notes after them.", "values": {"sites": {"Na": {"Vzz_1e21_V_per_m2": 0.25, "asymmetry": 0.0, "Vzz_axis": "along c (towards a neighbouring Na)", "isotope": "23Na", "quadrupole_coupling_size_MHz": 0.623, "highest_NQR_line_MHz": 0.312}, "Pd": {"Vzz_1e21_V_per_m2": -11.4, "asymmetry": 0.52, "isotope": "105Pd", "quadrupole_coupling_size_MHz": 183, "highest_NQR_line_MHz": 52.3}, "Si": {"Vzz_1e21_V_per_m2": -4.51, "asymmetry": 0.0}}}, "structure": {"cell": {"a": 5.539, "c": 11.37}, "sites": [["Na", "6c", 0, 0, 0.3785], ["Pd", "9d", 0.5, 0, 0.5], ["Si", "3a", 0, 0, 0]], "relaxed_in": "r²SCAN", "starting_structure": "a calculated one from the Open Quantum Materials Database"}, "ground_state": {"method": "r²SCAN", "program": "our DFT code", "energy_above_hull_meV_per_atom": 0, "magnetic_order": "none"}, "notes_on_the_results": {"notes": ["At Pd and Si, a coarser mesh of k-points may change the gradient by up to a quarter, or by 0.04 × 10²¹ V/m² where it is small."]}, "run_times": {"this_property": ["Our DFT code, r²SCAN single point with electric field gradients (6 atoms, 17×17×17 k-mesh): 17 s on 16 vCPUs (Intel Xeon).", "Our DFT code, r²SCAN single point with electric field gradients (6 atoms, 13×13×13 k-mesh): 53 s on 4 vCPUs (Intel Xeon).", "Together these used 8.1 vCPU-minutes."]}}